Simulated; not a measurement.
{"title": "A matched pair for the selective deposition of Ru: Ru(tmm)(CO)₃, with thiophene as the inhibitor, on Cu(111) and on SiOCH", "precursor": "Ru(tmm)(CO)₃ [tricarbonyl(trimethylenemethane)ruthenium]", "inhibitor": "thiophene", "co-reactant": "H₂ [hydrogen]", "series": ["Selective deposition: Ru(tmm)(CO)₃ [tricarbonyl(trimethylenemethane)ruthenium], after each inhibitor, on two surfaces. The first is bare Cu(111), and the second is methylated amorphous SiO₂ (a model of SiOCH), with 2.8 Si–CH₃ and 1.4 OH per nm²"], "method": "Plane-wave PAW DFT, on periodic slabs. Learned potentials quenched any glass and proposed the poses and paths, and r²SCAN+rVV10 refined the lowest, so it gives the structures, bond lengths and charges. The other functionals' energies are single points on those structures, with hybrids only where the slab has a gap. A lower pose or path may exist, and only a few sorts of first reaction were searched. On a layer those were up to three sorts at what is left of the surface, and one attack on the inhibitor.", "known_errors": "Such calculations failed our test of whether they predict a measured selectivity. A kinetic rule, which we fixed beforehand, turned their energies into a call of growth on one surface, on the other, or with no selectivity. It was right for 22 of 50 published cases (44%), where always saying “no selectivity” is right for 25. Of the 25 selective cases it got 6 and had 3 backwards, and it called 9 of the other 25 selective. Where all the functionals agreed it was right for 19 of 38. On 24 further cases it got 11, as does that same guess. This tests the slabs, the energies and that rule together, and says nothing of any one energy's accuracy. The simpler comparisons of rates that are given here weren't tested themselves, and neither they nor the methods' agreement should be read as a forecast of whether or where a film grows. Each surface is one small, ideal patch, which is taken to stay as it is. A rate is that of the most reactive site that was found, however scarce, so a face with few such sites can seem as reactive as one with many. Steps, grain boundaries, dirt, later reactions, the precursor's decomposition in the gas and the growth of nuclei are left out, so a ratio of first steps' rates isn't a film's selectivity. This method's transition states missed our check against measurements: r²SCAN+rVV10 put 18 of 19, mostly of small molecules on silicon and metals, lower against the gas than experiments do, and was off by 0.38 eV on average (76% of their mean size, or 3.7 decades in a rate at 250 °C), and rev-vdW-DF2 by 0.30 eV (59%). A second check judged r²SCAN+rVV10's mean errors by pass marks that we fixed beforehand. Its measurements are mostly of small molecules, and its desorptions mostly of weakly bound ones, near 200 K. The 55 free-energy barriers to desorption from metals were 22% off, mostly too high, which passes, but is no better than guessing one value for all (rev-vdW-DF2 was 30% off, mostly too low, and misses). Without Au and Ag r²SCAN+rVV10's error is 32%, which would miss. The 31 on bare oxides and graphite were 18% off, which passes (rev-vdW-DF2 was 29% off, and misses). The 20 prefactors of desorption were 1.5 decades off, mostly too high, which only just passes, but is no better than guessing one value for all. The 16 free-energy barriers to a first reaction on metals were 26% off, mostly too low, which misses (rev-vdW-DF2 was 26% off, mostly too low, and misses). The 14 free-energy barriers to a layer's decomposition on metals were 51% off, mostly too high, which misses, and is no better than guessing one value for all (rev-vdW-DF2 was 50% off, and misses). The worst was four times too high, in a perfect layer that left its fragments no free site, and 3 more layers gave no value. The 10 chances that a precursor reacts at a collision were 4.2 decades off, too high in 8, which misses, and is no better than guessing one value for all (rev-vdW-DF2 was 4.0 decades off, too high in 8, and misses). About half of those references are our estimates from the dose that saturates a face, whereas the calculation is for its best site. The 12 chances that H₂ or CH₄ reacts at a collision with a metal were 1.6 decades off, too high in 12, which passes (rev-vdW-DF2 was 1.0 decades off, too high in 10, and passes). The 43 full layers' densities were 27% off, which misses. On metals the outcome was right for 42 of 43 molecules that react on heating, and 18 of 27 that leave whole, which misses. Another 5 of its slowest cases hadn't ended. No rate was checked for a precursor of Mo, Ru or Hf, on a native oxide, or for any precursor on a layer. The SiOCH slab may not be in its lowest form. ", "definitions": "Energies are electronic ones, in eV, with no zero-point term. A binding energy, a top and a reaction energy count from the surface and the molecule apart, and are negative where they lie lower. A reaction's top is its highest saddle, or what stands in for one, and its products may lie higher still. Its barrier is that top above the whole molecule's bound state, as it's given. No barrier was searched between that state and the gas or a path's start, so the desorption barrier is taken as the binding's size. A reaction's values are those of the site where its path was followed, and its product may lie lower at another. A table of the fastest reaction's rates takes each method's own fastest at each temperature. But on a layer each reaction's way in from the gas was followed too, and gives the top where it's the harder step. A layer's loss counts from the intact layer, with any co-reactant apart. It's that of one of the better-held molecules, so a weaker one may go sooner, and the last ones later. A method that has no value for it is given r²SCAN+rVV10's in the fates. Those and the uptakes are a freshly dosed layer's, before any co-reactant. A star marks what is bound to the surface, and ·H a molecule or ligand that has taken up a hydrogen.", "rates": {"about": "Rates are by transition-state theory, from each named method's energies on r²SCAN+rVV10's structures, with a value for each temperature. The spread is the range of the methods' logarithms. rev-vdW-DF2 and optB88-vdW are close kin, so their agreement shows little. Gases are ideal, with their translation, rigid rotation, symmetry number and spin. Calculated vibrations are r²SCAN+rVV10's harmonic ones, of the whole molecule and of the surface's light atoms that it engages. A small imaginary one counts as real, and any under 50 cm⁻¹ is raised to that. Estimated vibrations come from a rule of ours, which turns a gas's rigid motions into soft vibrations and is fitted to calculated ones, so their prefactors are only typical ones. On 919 calculated states, most of them outside that fit, it misses the free energy's thermal part by 12% on average (about 13-fold in a rate at 280 °C), and by far more with bulky ligands, so it's shifted to match a like calculated state where there is one. For a bulky precursor that is bonded or reacting on an insulator's layer, that shift instead comes from fits of ours to how tightly its structure is held, made on about 4,000 calculated states. With each face left out in turn, they miss those states' thermal part by 5% on average (about threefold in a rate at 250 °C). They're less sure in the most crowded states, and at a top that is no saddle. On a conductor's layer the same fits are used, and are less sure, since they were made on insulators. They're corrected there by half of their mean miss on the clean face, for that precursor or else for others. Every site is taken to cover 0.2 nm², to match the calculated one, to ignore its neighbours and to trap each molecule that strikes it while it's empty. Desorption follows from that by detailed balance. “At once” marks a constant over kT/h, about 10¹³ s⁻¹, where this theory fails and no spread is given. A reaction's rate is how fast an unreacted site is converted for good, if that were its only reaction. A product can fall back until its by-product leaves, or until a further step uses it up, which is assumed to take a second. Only the time that a site spends unreacted is counted, unless a reaction's note says otherwise, so a rate can exceed that step's. A layer's group that leaves as a molecule counts as lost only once it's in the gas. An H atom that splits off an arriving molecule on a metal is assumed not to return. The rate includes the wait for a molecule, so it can't exceed the collisions, and methods that all reach that limit may still differ on the barrier. Tunnelling, other conformers and a weakly bound molecule's free gliding are left out, so the spread isn't the whole error. These are single steps on an ideal face, and not rates of growth.", "celsius": [150, 250, 350], "pressures_Pa": {"precursor": 10, "inhibitor": 100, "co-reactant": 100}}, "surfaces": {"Cu(111)": {"is": "bare Cu(111)", "work_function_eV": {"r²SCAN+rVV10": 4.93}}, "SiOCH": {"is": "methylated amorphous SiO₂ (a model of SiOCH), with 2.8 Si–CH₃ and 1.4 OH per nm²", "note": "This is one patch of 1.5 nm² of one glass, whose sites differ from each other and from other patches'. It has strained small rings, and hollows about 5 Å deep. Its methyls are all on top, where a real low-k film also has them inside, and often pores.", "slab's_band_edges_from_the_vacuum_eV": {"r²SCAN+rVV10": {"highest_filled": -7.73, "lowest_empty": -1.43}, "HSE06-D3(BJ)": {"highest_filled": -8.57, "lowest_empty": -1.24}}}}, "precursor_on_the_clean_surfaces": {"Cu(111)": {"cell": "0.88 nm², 64 atoms before the gas, 4×4 k-points and 540 eV", "doubts": ["Some of these results are doubtful; see the notes after them."], "whole_molecule": {"held_by": "3 bonds between its C and the face's Cu and 3 bonds between its Ru and the face's Cu", "shortest_distances_Å": {"its C to the face's Cu": 1.97, "its Ru to the face's Cu": 2.8}, "its_most_stretched_bond": "Ru–C, by 7%", "bader_charge_of_the_bound_molecule_e": -0.49, "binding_energy_eV": {"r²SCAN+rVV10": -0.74, "rev-vdW-DF2": -0.19, "optB88-vdW": -0.2, "spread": "0.55 eV (74%)"}, "vibrations": "calculated", "desorption": {"log10_prefactor_per_second_at_250_C": 18.4, "log10_rate_constant_per_second": {"r²SCAN+rVV10": [10.4, 11.9, 12.9], "rev-vdW-DF2": ["at once", "at once", "at once"], "optB88-vdW": ["at once", "at once", "at once"]}}}, "fastest_reaction_by_r²SCAN+rVV10_at_250_C": {"equation": "Ru(tmm)(CO)₃ → Ru(tmm)(CO)₂* + CO*", "doubts": ["Its top is the highest structure on the lowest way through all that DFT's search calculated, and may be no true saddle.", "Some of these results are doubtful; see the notes after them."], "sort": "scission of its Ru–CO bond", "lengths_at_its_top_Å": {"Ru–C, parting": 2.1}, "bader_charge_of_the_gas's_atoms_at_its_end_e": -0.65, "reaction_energy_eV": {"r²SCAN+rVV10": -1.67, "rev-vdW-DF2": -1.08, "optB88-vdW": -1.12, "spread": "0.59 eV (35%)"}, "vibrations": "calculated", "log10_prefactor_per_second_at_250_C": 13.4, "notes_on_the_results": {"doubts": ["An approximate top stands in for its transition state, so its rate is rough. By r²SCAN+rVV10 at 250 °C its product mostly falls back, so its rate rests on the assumed further step, and would be higher if that is quicker, as when its parts move apart on the metal or one of them desorbs."]}}, "other_reactions": [{"equation": "Ru(tmm)(CO)₃ → Ru(CO)₃* + tmm*", "doubts": ["Some of these results are doubtful; see the notes after them."], "r²SCAN+rVV10": {"reaction_energy_eV": -1.66}, "notes_on_the_results": {"doubts": ["At 250 °C its product mostly falls back.", "One of its bonds parts where no saddle was located, so its saddle is that of another stage.", "Its saddle is very loose, or another motion's.", "On its path the molecule comes near its periodic image, so the values include that contact."]}}, {"equation": "Ru(tmm)(CO)₃ → C₇H₅O₃Ru* + H*, by C–H scission", "r²SCAN+rVV10": {"reaction_energy_eV": -0.54}}], "notes_on_the_results": {"doubts": ["The lowest pose, at -1.38 eV in r²SCAN+rVV10, has one of the molecule's own bonds open. It isn't taken as the bound molecule, as a reaction's path opens such a bond on its way. That can be easy, and a molecule that settles in that pose is held more firmly, and may face higher barriers, than is given."]}}, "SiOCH": {"cell": "1.45 nm², 109 atoms before the gas, 1×1 k-points and 540 eV", "whole_molecule": {"held_by": "1 hydrogen bond between its O and the face's H", "shortest_distances_Å": {"its O to the face's H": 2.1}, "bader_charge_of_the_bound_molecule_e": 0.0, "binding_energy_eV": {"r²SCAN+rVV10": -0.62, "rev-vdW-DF2": -0.55, "optB88-vdW": -0.78, "HSE06-D3(BJ)": -0.7, "ωB97M-V": -0.64, "spread": "0.23 eV (37%)"}, "vibrations": "calculated", "desorption": {"log10_prefactor_per_second_at_250_C": 17.4, "log10_rate_constant_per_second": {"r²SCAN+rVV10": [11.4, 12.6, "at once"], "rev-vdW-DF2": [12.3, "at once", "at once"], "optB88-vdW": [9.5, 11.0, 12.0], "HSE06-D3(BJ)": [10.5, 11.8, 12.7], "ωB97M-V": [11.2, 12.4, "at once"], "spread": [2.8, null, null]}}}, "fastest_reaction_by_r²SCAN+rVV10_at_250_C": {"equation": "O–H* + Ru(tmm)(CO)₃ → O–Ru(CO)₃(tmm·H)*", "doubts": ["Some of these results are doubtful; see the notes after them."], "sort": "addition of the face's O–H to its tmm ligand and its Ru", "lengths_at_its_top_Å": {"O–H, parting": 0.99, "H–C, forming": 1.87, "Ru–O, forming": 2.7}, "bader_charge_of_the_gas's_atoms_at_its_end_e": 0.73, "reaction_energy_eV": {"r²SCAN+rVV10": -0.94, "rev-vdW-DF2": -0.77, "optB88-vdW": -1.09, "HSE06-D3(BJ)": -0.95, "ωB97M-V": -1.05, "spread": "0.32 eV (34%)"}, "vibrations": "calculated", "log10_prefactor_per_second_at_250_C": 13.0, "notes_on_the_results": {"doubts": ["By r²SCAN+rVV10 at 250 °C its product mostly falls back, so its rate rests on the assumed further step, and would be higher if that is quicker.", "Its saddle is very loose, or another motion's.", "Its reaction energy is that of a lower form of the product, to which no way was calculated."]}}, "other_reactions": [{"equation": "Ru(tmm)(CO)₃ → Ru(tmm)(CO)₂* + CO", "r²SCAN+rVV10": {"reaction_energy_with_the_by_product_in_the_gas_eV": 1.17}}]}}, "inhibitor_on_the_clean_surfaces": {"Cu(111)": {"cell": "0.88 nm², 64 atoms before the gas, 4×4 k-points and 510 eV", "whole_molecule": {"held_by": "1 bond between its S and the face's Cu", "shortest_distances_Å": {"its S to the face's Cu": 2.48}, "bader_charge_of_the_bound_molecule_e": 0.05, "binding_energy_eV": {"r²SCAN+rVV10": -0.84, "rev-vdW-DF2": -0.59, "optB88-vdW": -0.64, "spread": "0.25 eV (30%)"}, "vibrations": "calculated", "desorption": {"log10_prefactor_per_second_at_250_C": 15.8, "log10_rate_constant_per_second": {"r²SCAN+rVV10": [7.0, 8.7, 9.8], "rev-vdW-DF2": [10.0, 11.1, 11.9], "optB88-vdW": [9.4, 10.6, 11.4], "spread": [3.0, 2.4, 2.1]}}}, "fastest_reaction_by_r²SCAN+rVV10_at_250_C": {"equation": "thiophene → C₄H₃S* + H*, by C–H scission", "doubts": ["Some of these results are doubtful; see the notes after them."], "sort": "scission of one of its C–H bonds", "lengths_at_its_top_Å": {"C–H, parting": 1.62}, "bader_charge_of_the_gas's_atoms_at_its_end_e": -0.73, "reaction_energy_eV": {"r²SCAN+rVV10": -0.59, "rev-vdW-DF2": -0.13, "optB88-vdW": -0.09, "spread": "0.50 eV (85%)"}, "vibrations": "calculated", "log10_prefactor_per_second_at_250_C": 12.6, "notes_on_the_results": {"doubts": ["By r²SCAN+rVV10 at 250 °C its H could return within a second, so its rate holds only if that H is carried off.", "Its reaction energy is that of a lower form of the product, to which no way was calculated."]}}, "other_reactions": [{"equation": "thiophene → C₄H₄S*, with its ring open", "r²SCAN+rVV10": {"reaction_energy_eV": -0.92}, "notes_on_the_results": {"doubts": ["At 250 °C its product mostly falls back."]}}]}, "SiOCH": {"cell": "1.45 nm², 109 atoms before the gas, 1×1 k-points and 540 eV", "whole_molecule": {"held_by": "no bond or hydrogen bond, going by distances", "shortest_distances_Å": {"its C to the face's H": 2.64}, "bader_charge_of_the_bound_molecule_e": 0.03, "binding_energy_eV": {"r²SCAN+rVV10": -0.56, "rev-vdW-DF2": -0.51, "optB88-vdW": -0.72, "HSE06-D3(BJ)": -0.68, "ωB97M-V": -0.62, "spread": "0.21 eV (37%)"}, "vibrations": "calculated", "desorption": {"log10_prefactor_per_second_at_250_C": 15.8, "log10_rate_constant_per_second": {"r²SCAN+rVV10": [10.5, 11.6, 12.2], "rev-vdW-DF2": [11.0, 12.0, 12.6], "optB88-vdW": [8.5, 10.0, 10.9], "HSE06-D3(BJ)": [9.0, 10.3, 11.2], "ωB97M-V": [9.7, 10.9, 11.7], "spread": [2.5, 2.0, 1.7]}}}, "reactions": "None was found, of the sorts that are searched."}}, "inhibitor_layers": {"Cu(111)": {"form": "a layer of C₄H₃S from thiophene, held by C–Cu and S–Cu bonds (thiophene → C₄H₃S* + ½ H₂)", "molecules_in_the_cell": 7, "molecules_per_nm2": 4.7, "height_Å": 5.0, "bonds_to_the_face": {"C–Cu": {"for_each_molecule": 2.0, "mean_Å": 2.07}, "S–Cu": {"for_each_molecule": 0.4, "mean_Å": 2.66}}, "share_of_the_face_hidden_from_above": 0.95, "widest_opening_from_above_Å": 0.8, "widest_opening_with_one_missing_Å": 2.0, "energy_of_adding_the_first_eV": {"r²SCAN+rVV10": -0.26, "rev-vdW-DF2": 0.07, "optB88-vdW": 0.07, "spread": "0.33 eV (127%)"}, "loss_by_H₂": {"equation": "C₄H₃S* + H₂ → thiophene + H*", "doubts": ["Some of these results are doubtful; see the notes after them."], "reaction_energy_with_the_by_product_in_the_gas_eV": {"r²SCAN+rVV10": 0.0, "rev-vdW-DF2": -0.08, "optB88-vdW": 0.02, "spread": "0.10 eV"}, "the_same_with_the_product_settled_to_a_lower_form_which_the_rates_do_not_use_eV": {"r²SCAN+rVV10": -0.16, "rev-vdW-DF2": -0.21, "optB88-vdW": -0.1, "spread": "0.11 eV (69%)"}, "vibrations": "calculated", "log10_rate_per_molecule_per_second": {"r²SCAN+rVV10": [-7.8, -5.6, -4.2], "rev-vdW-DF2": [-9.0, -6.6, -5.0], "optB88-vdW": [-10.2, -7.5, -5.7], "spread": [2.4, 1.9, 1.5]}, "notes_on_the_results": {"doubts": ["The layer is crowded, in that its weakest molecule gains 0.3 eV less than a lone one in r²SCAN+rVV10. Any one molecule's loss can relieve that, so a fast loss may only thin the layer."]}}, "notes_on_the_results": {"doubts": ["At 200 °C, with the inhibitor at 100 Pa and what it gives off at 0.1 Pa, this layer's free energy is about 1.5 eV a cell above that of the clean face, by r²SCAN+rVV10 and a lone molecule's thermal terms. So it would fill only with more of the inhibitor, or less of that gas."]}}, "SiOCH": {"no_layer": "No layer was built, since by r²SCAN+rVV10 the whole molecule leaves within a second even at 100 °C, and no reaction that was found would leave a lasting product within an hour at 1 kPa and up to 400 °C."}}, "precursor_on_a_full_layer": {"Cu(111)": {"note": "These take the layer as given, though r²SCAN+rVV10 doesn't show it to stay at 250 or 350 °C.", "not_searched": ["The clean face's reaction Ru(tmm)(CO)₃ → C₇H₅O₃Ru* + H*, by C–H scission wasn't searched here.", "The products of scission of its Ru–CO bond didn't keep their bonds as DFT relaxed them.", "The products of scission of its Ru–tmm bond didn't keep their bonds as DFT relaxed them."], "whole_molecule": {"held_by": "no bond or hydrogen bond, going by distances", "shortest_distances_Å": {"its C to an inhibitor's H": 2.61}, "height_of_its_Ru_above_the_undisturbed_layer's_highest_heavy_atom_Å": 3.1, "bader_charge_of_the_bound_molecule_e": -0.02, "binding_energy_eV": {"r²SCAN+rVV10": -0.6, "rev-vdW-DF2": -0.45, "optB88-vdW": -0.61, "spread": "0.16 eV (27%)"}, "vibrations": "estimated", "desorption": {"log10_prefactor_per_second_at_250_C": 17.6, "log10_rate_constant_per_second": {"r²SCAN+rVV10": [11.8, 12.9, "at once"], "rev-vdW-DF2": ["at once", "at once", "at once"], "optB88-vdW": [11.6, 12.8, "at once"]}}}}}, "precursor_on_a_layer_with_one_molecule_missing": {"Cu(111)": {"note": "These take the layer as given, though r²SCAN+rVV10 doesn't show it to stay at 250 or 350 °C.", "doubts": ["Some of these results are doubtful; see the notes after them."], "not_searched": ["The clean face's reaction Ru(tmm)(CO)₃ → C₇H₅O₃Ru* + H*, by C–H scission wasn't searched here.", "The products of scission of its Ru–tmm bond didn't keep their bonds as DFT relaxed them."], "whole_molecule": {"held_by": "no bond or hydrogen bond, going by distances", "shortest_distances_Å": {"its H to an inhibitor's C": 2.44}, "height_of_its_Ru_above_the_undisturbed_layer's_highest_heavy_atom_Å": 1.9, "bader_charge_of_the_bound_molecule_e": -0.04, "binding_energy_eV": {"r²SCAN+rVV10": -0.55, "rev-vdW-DF2": -0.56, "optB88-vdW": -0.89, "spread": "0.34 eV (62%)"}, "vibrations": "estimated", "desorption": {"log10_rate_constant_per_second": {"r²SCAN+rVV10": [12.3, "at once", "at once"], "rev-vdW-DF2": [12.2, "at once", "at once"], "optB88-vdW": [8.3, 10.1, 11.3], "spread": [4.0, null, null]}}}, "notes_on_the_results": {"doubts": ["The search moved inhibitors by up to 2.7 Å across the face, and the energies include that. No barrier to those moves was calculated, so the layer may block more than this shows."]}}}, "comparison": {"about": "These are calculated steps on ideal slabs, and no forecast of whether or where a film grows, even where the methods agree. A rule that we built on such steps called 22 of 50 published cases of selective deposition rightly (44%), where always saying “no selectivity” gets 25. What follows comes from the same states as the rates above. The precursor's uptake is how often an empty site gains it for at least a second. Where the bound molecule stays that long, every collision is assumed to count, less any that a calculated saddle before that state turns back. Otherwise it's the collisions times the chance of its likeliest reaction that leaves its central atom there. It has a range where a product can fall back or carry that atom off, or where the whole molecule, if it ignored its neighbours, would fill most sites but leaves within a second, as the further step that uses that state up takes a second or no time. Where r²SCAN+rVV10 has a by-product leave within that second, its calculated exit is the further step, and gives no range. By our own criterion the inhibitor stays where a lone molecule takes the layer's form within 100 s at 100 Pa, and then can't return to the gas within a second. A form that loses an H to a metal, or an acidic one to a bare metallic nitride's N or a metal's adsorbed O (whose hop to the metal is assumed), stays instead unless it's over 0.2 eV uphill in free energy, with that H adsorbed or gone as H₂ at 0.1 Pa, and always where we lack the H's energy. The layer is then taken to be complete, unless heat removes one of its molecules, or takes one over the top of a scission on a metal (other than a β hydrogen's), within a second, which may only thin it, and the precursor then has no rate. Nor has it where a form that wouldn't last crosses such a top, or loses one of two fragments other than H, sooner than it returns to the gas. Otherwise, where no form stays the surface is taken to be clean, though a few molecules may still break there, and where only another form does, whose layer wasn't calculated, the precursor has no rate. A layer is full by our own cut-off on what a further molecule gains, and a missing molecule's site is as it was before the inhibitor came. Further bonds, cross-links and reactions of a molecule's leftover ligands are left out, and only a few sorts of loss were searched. A form that has given off a by-product is assumed not to return, though on a hydroxylated oxide it might, by taking a neighbouring OH's proton.", "the_inhibitor's_fate": {"Cu(111)": {"note": "These leave out its decomposition, which has no calculated rate.", "r²SCAN+rVV10": ["stays only if its by-product can't return", "doesn't stay", "doesn't stay"], "rev-vdW-DF2": ["doesn't stay", "doesn't stay", "doesn't stay"], "optB88-vdW": ["doesn't stay", "doesn't stay", "doesn't stay"]}, "SiOCH": {"r²SCAN+rVV10": ["doesn't stay", "doesn't stay", "doesn't stay"], "rev-vdW-DF2": ["doesn't stay", "doesn't stay", "doesn't stay"], "optB88-vdW": ["doesn't stay", "doesn't stay", "doesn't stay"], "HSE06-D3(BJ)": ["doesn't stay", "doesn't stay", "doesn't stay"], "ωB97M-V": ["doesn't stay", "doesn't stay", "doesn't stay"]}}, "log10_of_the_precursor's_uptake_on_Cu(111)_over_that_on_SiOCH": {"without the inhibitor": {"r²SCAN+rVV10": [10.9, "8.8 to 10.2", "5.8 to 11.0"], "rev-vdW-DF2": [6.0, "2.7 to 7.3", "0.8 to 8.3"], "optB88-vdW": ["3.1 to 5.0", "0.7 to 5.3", "-1.4 to 6.6"], "spread": [7.8, 8.1, 7.2]}}, "at_250_C": {"the inhibitor": "By r²SCAN+rVV10, on Cu(111) the inhibitor doesn't stay, and on SiOCH it doesn't stay.", "without the inhibitor": "By r²SCAN+rVV10, on Cu(111) the precursor is taken up by reacting (Ru(tmm)(CO)₃ → Ru(tmm)(CO)₂* + CO*), at very roughly 10^3 s⁻¹, or at about 10^4 s⁻¹ if the product of another path (Ru(tmm)(CO)₃ → Ru(CO)₃* + tmm*), which can fall back, is used up at once. On Cu(111) the top is approximate, so the rate is rough. On SiOCH the precursor is taken up by reacting (O–H* + Ru(tmm)(CO)₃ → O–Ru(CO)₃(tmm·H)*), at about 10^-6 s⁻¹. On SiOCH that reaction may have an easier way than the one that is given, so the rate may be too low. Its calculated uptake is at least tenfold faster on Cu(111) by r²SCAN+rVV10 and rev-vdW-DF2, but left undecided between the two by optB88-vdW."}}, "run_times": {"about": "Measured hours of all the calculations that this pair draws on, most of which other records share. A card is a GPU.", "programs": ["dft", "dft", "PET-MAD-S 1.6.0", "dft-python", "simple-dftd3 1.7"], "r²SCAN+rVV10": {"core_hours": 1609.78, "card_hours": 0.31}, "rev-vdW-DF2": {"core_hours": 204.53}, "optB88-vdW": {"core_hours": 204.43}, "HSE06-D3(BJ)": {"core_hours": 3.45, "card_hours": 0.05}, "ωB97M-V": {"core_hours": 9.17, "card_hours": 0.1}, "searches, and other runs": {"core_hours": 962.41, "card_hours": 0.18}}}